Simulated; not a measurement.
{"formula": "Tb3Zn11", "space_group": "Immm", "property": "plasma frequency and Fermi velocity", "method": {"name": "r²SCAN", "program": "Our DFT code and BoltzTraP2 26.3.1", "known_error": "In our tests on 28 metals, its plasma frequencies missed the measured ones by 13% in the median and were mostly too high, most of all in the magnets Fe and FeSn, at 1.7 and 2.6 times the measured."}, "notes": ["BoltzTraP2 interpolated the bands from 967 irreducible k-points. The sums over the Fermi surface are at 300 K, without spin–orbit coupling. The plasma frequency is Drude's, unscreened. All electrons are taken to have one mean free path λ, which isn't calculated. Correlations that make electrons heavier are left out.", "The remaining notes are on the crystal's structure and ground state.", "Tb is calculated as trivalent, with its 4f electrons held in the core, so their moment and levels are left out. Its PAW file is pslibrary's, regenerated with an added f projector that was set by agreement with VASP."], "values": {"plasma_frequency_eV": 4.06, "rms_fermi_velocity_1e5_m_per_s": 5.22, "resistivity_times_mean_free_path_1e-16_ohm_m2": 16.8, "lowest_plasma_frequency_eV": 3.36, "highest_plasma_frequency_eV": 5.04, "resistivity_times_mean_free_path_along_best_axis_1e-16_ohm_m2": 11.7, "resistivity_times_mean_free_path_along_worst_axis_1e-16_ohm_m2": 23.7}, "structure": {"cell": {"a": 4.347, "b": 8.73, "c": 12.862}, "sites": [["Tb", "2a", 0, 0, 0], ["Tb", "4i", 0, 0, 0.2933], ["Zn", "2d", 0.5, 0, 0.5], ["Zn", "4h", 0, 0.1814, 0.5], ["Zn", "8l", 0, 0.2827, 0.1397], ["Zn", "8l", 0, 0.3597, 0.3436]], "relaxed_in": "r²SCAN", "starting_structure": "a calculated one from the Materials Project"}, "ground_state": {"method": "r²SCAN", "program": "our DFT code", "energy_above_hull_meV_per_atom": 0, "magnetic_order_without_4f_moments": "none"}, "notes_on_the_results": {"notes": ["The plasma frequency is 5.04 eV along a, 3.57 along c and 3.36 along b, with a root mean square of 4.06. On their own k-mesh, these sums have 0.40 states per eV and atom at the Fermi level.", "The resistivity times λ is 11.7 × 10⁻¹⁶ Ω m² along a, 19.9 along c and 23.7 along b, with a harmonic mean of 16.8."]}, "run_times": {"this_property": ["Our DFT code, r²SCAN single point with band energies, 7 runs (14 atoms, 189 k-points): from 13 s (bands at 60 k-points) to 48 s (bands at 967 k-points) on 16 vCPUs (AMD EPYC), summing to 3.1 min.", "BoltzTraP2, band interpolation and Boltzmann transport, 4 runs (14 atoms, 7 bands): from 2 s (60 irreducible k-points) to 7 s (967 irreducible k-points) on 4 vCPUs (AMD EPYC), summing to 17 s.", "Together these used 50 vCPU-minutes."]}}